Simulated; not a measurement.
{"formula": "C11H9Cl2NO6", "space_group": "P-1", "property": "electric field gradients and quadrupole couplings", "method": {"name": "r²SCAN+rVV10", "program": "dft", "known_error": "In our tests on 74 crystals, 83 quadrupole couplings of various elements lay typically 10% from the measured ones, and within 25% four times in five, though small ones can be far off."}, "notes": ["The gradients are for atoms at rest. Vzz is the tensor's principal value of largest size. A coupling is the size of eQVzz/h, for the isotope's tabulated quadrupole moment Q (Stone, IAEA, INDC(NDS)-0833, 2021). A site's number counts its element's sites in the structure's order.", "Our tests had no ²H, and no ¹⁴N in a molecule. Where water or a CH₃, NH₃ or NH₄ group turns, a measured coupling is an average, and can be far smaller."], "caution": "The crystal's structure or ground state is in some doubt; see the notes after the results.", "structure": {"cell": {"a": 7.342, "b": 9.613, "c": 9.844, "alpha": 87.93, "beta": 67.39, "gamma": 66.86}, "sites": [["C", "2i", 0.2257, 0.1883, 0.1043], ["C", "2i", 0.2275, 0.2895, 0.9994], ["C", "2i", 0.2294, 0.0473, 0.0688], ["C", "2i", 0.2363, 0.0103, 0.9322], ["C", "2i", 0.2357, 0.1146, 0.8317], ["C", "2i", 0.2382, 0.5582, 0.6268], ["C", "2i", 0.2431, 0.7171, 0.608], ["C", "2i", 0.2514, 0.476, 0.5059], ["C", "2i", 0.2591, 0.7728, 0.4677], ["C", "2i", 0.264, 0.5336, 0.3716], ["C", "2i", 0.264, 0.6892, 0.3566], ["H", "2i", 0.2276, 0.4005, 0.0154], ["H", "2i", 0.2282, 0.9685, 0.1504], ["H", "2i", 0.2319, 0.3292, 0.7955], ["H", "2i", 0.2377, 0.3144, 0.2489], ["H", "2i", 0.2401, 0.0933, 0.7234], ["H", "2i", 0.2421, 0.9013, 0.9019], ["H", "2i", 0.2438, 0.6305, 0.9048], ["H", "2i", 0.2695, 0.6704, 0.1594], ["H", "2i", 0.4632, 0.5873, 0.9099], ["O", "2i", 0.2196, 0.2184, 0.2368], ["O", "2i", 0.2252, 0.5124, 0.7489], ["O", "2i", 0.2326, 0.788, 0.7132], ["O", "2i", 0.27, 0.7412, 0.2302], ["O", "2i", 0.2758, 0.4665, 0.2591], ["O", "2i", 0.3115, 0.6177, 0.975], ["N", "2i", 0.2315, 0.2489, 0.8687], ["Cl", "2i", 0.249, 0.2972, 0.5238], ["Cl", "2i", 0.2672, 0.9485, 0.4435]], "relaxed_in": "r²SCAN+rVV10", "starting_structure": "a measured one from the Crystallography Open Database"}, "values": {"sites": {"C1": {"Vzz_1e21_V_per_m2": -3.19, "asymmetry": 0.35}, "C2": {"Vzz_1e21_V_per_m2": -2.57, "asymmetry": 0.34}, "C3": {"Vzz_1e21_V_per_m2": 3.71, "asymmetry": 0.2}, "C4": {"Vzz_1e21_V_per_m2": 3.43, "asymmetry": 0.26}, "C5": {"Vzz_1e21_V_per_m2": -3.1, "asymmetry": 0.5}, "C6": {"Vzz_1e21_V_per_m2": 3.57, "asymmetry": 0.37}, "C7": {"Vzz_1e21_V_per_m2": 3.95, "asymmetry": 0.09}, "C8": {"Vzz_1e21_V_per_m2": 4.01, "asymmetry": 0.03}, "C9": {"Vzz_1e21_V_per_m2": 3.38, "asymmetry": 0.28}, "C10": {"Vzz_1e21_V_per_m2": 3.19, "asymmetry": 0.56}, "C11": {"Vzz_1e21_V_per_m2": -3.19, "asymmetry": 0.33}, "H1": {"Vzz_1e21_V_per_m2": 2.67, "asymmetry": 0.11, "isotope": "2H", "quadrupole_coupling_size_MHz": 0.185, "highest_NQR_line_MHz": 0.143}, "H2": {"Vzz_1e21_V_per_m2": 2.74, "asymmetry": 0.04, "isotope": "2H", "quadrupole_coupling_size_MHz": 0.189, "highest_NQR_line_MHz": 0.144}, "H3": {"Vzz_1e21_V_per_m2": 2.51, "asymmetry": 0.13, "isotope": "2H", "quadrupole_coupling_size_MHz": 0.174, "highest_NQR_line_MHz": 0.136}, "H4": {"Vzz_1e21_V_per_m2": 2.64, "asymmetry": 0.17, "isotope": "2H", "quadrupole_coupling_size_MHz": 0.182, "highest_NQR_line_MHz": 0.144}, "H5": {"Vzz_1e21_V_per_m2": 2.85, "asymmetry": 0.08, "isotope": "2H", "quadrupole_coupling_size_MHz": 0.197, "highest_NQR_line_MHz": 0.152}, "H6": {"Vzz_1e21_V_per_m2": 2.8, "asymmetry": 0.04, "isotope": "2H", "quadrupole_coupling_size_MHz": 0.194, "highest_NQR_line_MHz": 0.147}, "H7": {"Vzz_1e21_V_per_m2": 3.78, "asymmetry": 0.14, "isotope": "2H", "quadrupole_coupling_size_MHz": 0.261, "highest_NQR_line_MHz": 0.205}, "H8": {"Vzz_1e21_V_per_m2": 3.0, "asymmetry": 0.06, "isotope": "2H", "quadrupole_coupling_size_MHz": 0.207, "highest_NQR_line_MHz": 0.159}, "H9": {"Vzz_1e21_V_per_m2": 3.85, "asymmetry": 0.12, "isotope": "2H", "quadrupole_coupling_size_MHz": 0.266, "highest_NQR_line_MHz": 0.208}, "O1": {"Vzz_1e21_V_per_m2": 14.6, "asymmetry": 0.45, "isotope": "17O", "quadrupole_coupling_size_MHz": 9.03, "highest_NQR_line_MHz": 2.61}, "O2": {"Vzz_1e21_V_per_m2": -14.4, "asymmetry": 0.27, "isotope": "17O", "quadrupole_coupling_size_MHz": 8.91, "highest_NQR_line_MHz": 2.64}, "O3": {"Vzz_1e21_V_per_m2": -17.4, "asymmetry": 0.23, "isotope": "17O", "quadrupole_coupling_size_MHz": 10.8, "highest_NQR_line_MHz": 3.2}, "O4": {"Vzz_1e21_V_per_m2": 13.9, "asymmetry": 0.32, "isotope": "17O", "quadrupole_coupling_size_MHz": 8.58, "highest_NQR_line_MHz": 2.53}, "O5": {"Vzz_1e21_V_per_m2": -13.8, "asymmetry": 0.5, "isotope": "17O", "quadrupole_coupling_size_MHz": 8.56, "highest_NQR_line_MHz": 2.46}, "O6": {"Vzz_1e21_V_per_m2": -14.9, "asymmetry": 0.72, "isotope": "17O", "quadrupole_coupling_size_MHz": 9.25, "highest_NQR_line_MHz": 2.56}, "N": {"Vzz_1e21_V_per_m2": 1.96, "asymmetry": 0.25, "isotope": "14N", "quadrupole_coupling_size_MHz": 0.967, "highest_NQR_line_MHz": 0.786}, "Cl1": {"Vzz_1e21_V_per_m2": 35.6, "asymmetry": 0.07, "Vzz_axis": "towards a neighbouring C", "isotope": "35Cl", "quadrupole_coupling_size_MHz": 70.4, "highest_NQR_line_MHz": 35.2}, "Cl2": {"Vzz_1e21_V_per_m2": 36.7, "asymmetry": 0.11, "Vzz_axis": "towards a neighbouring C", "isotope": "35Cl", "quadrupole_coupling_size_MHz": 72.5, "highest_NQR_line_MHz": 36.3}}}, "ground_state": {"method": "r²SCAN+rVV10", "program": "dft", "energy_above_hull_meV_per_atom": 262, "magnetic_order": "none"}, "notes_on_the_results": {"notes": ["By Löwdin's projections, Cl1's p orbital along the axis of Vzz holds 1.27 electrons, and the two across it 1.93 each on average; Cl2's p orbital along the axis of Vzz holds 1.25 electrons, and the two across it 1.93 each on average. These counts move charge from anions to cations, so they compare only between sites with like neighbours, and to about 0.03 electron. In our tests such counts followed large changes of a gradient, but not always those of about 10%.", "The remaining notes are on the crystal's structure and ground state.", "In our tests on crystals of molecules, so narrow a gap in r²SCAN+rVV10 was typically 25 to 40% narrower than HSE06's, which may itself be too narrow."]}, "run_times": {"this_property": ["r²SCAN+rVV10 single point with electric field gradients (58 atoms, 80 k-points): 57 s on 16 vCPUs (Intel Xeon).", "r²SCAN+rVV10 single point (58 atoms, 80 k-points): 63 s on 16 vCPUs (Intel Xeon).", "Together these used 32 vCPU-minutes."]}}